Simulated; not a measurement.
{"formula": "AuRhS2", "space_group": "P2/c", "property": "Mössbauer parameters", "of": {"nucleus": "197Au"}, "method": {"name": "r²SCAN", "program": "dft", "known_error": "Those of linear gold(I) were 11 to 38% too small, and those of square-planar gold(III) up to 1.9 mm/s off, most of all where the measured one is near zero."}, "notes": ["Spin–orbit coupling is left out, which can move the gradients at and beside Au. In our tests it moved some heavy elements' by next to nothing, and Bi's in Bi₂Se₃ by over half."], "caution": "The crystal's structure or ground state is in some doubt; see the notes after the results.", "values": {"sites": {"Au": {"isomer_shift_mm_per_s": null, "quadrupole_splitting_mm_per_s": -4.25, "Vzz_1e21_V_per_m2": -39.8, "asymmetry": 0.21, "Vzz_axis": "towards a neighbouring S"}}}, "structure": {"cell": {"a": 6.821, "b": 3.556, "c": 6.167, "beta": 98.24}, "sites": [["Au", "2a", 0, 0, 0], ["Rh", "2f", 0.5, 0.2481, 0.25], ["S", "4g", 0.3226, 0.2321, 0.5535]], "relaxed_in": "r²SCAN", "starting_structure": "a calculated one from the Alexandria database"}, "ground_state": {"method": "r²SCAN", "program": "dft", "energy_above_hull_meV_per_atom": 59, "magnetic_order": "none"}, "notes_on_the_results": {"notes": ["The parameters are for atoms at rest. Velocities are for the γ ray of 77.3 keV. The splitting has the sign of eQVzz, for the ground level's tabulated quadrupole moment Q of +547 mb (Stone, IAEA, INDC(NDS)-0833, 2021).", "At Au the isomer shift comes out as +1.83 mm/s.", "By Löwdin's projections in the DFT code, Au's d orbitals hold 9.67 electrons, and dxy + dx²−y² − (dxz + dyz)/2 − dz² is +0.24, with z along the axis of Vzz. These counts move charge from anions to cations, so they compare only between sites with like neighbours, and to about 0.03 electron. A positive imbalance makes Vzz more positive, but uneven p orbitals, which aren't counted, often outweigh it.", "The isomer shift is against a source in Pt, from the density at the nucleus by a straight line that is fitted to the measured shifts of 12 sites. It misses those by nearly a fifth of their range, so the shift isn't given as a value.", "The remaining notes are on the crystal's structure and ground state.", "The crystal lies 59 meV per atom above another structure of this formula, one from OQMD in space group R-3m.", "In r²SCAN, a gap as narrow as this crystal's is often half the real one, or less."]}, "run_times": {"this_property": ["r²SCAN single point with electric field gradients (8 atoms, 252 k-points): 25 s on 4 vCPUs (Intel Xeon).", "r²SCAN single point (8 atoms, 252 k-points): 18 s on 4 vCPUs (AMD EPYC).", "Together these used 2.9 vCPU-minutes."]}}